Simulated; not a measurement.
{"formula": "CrFeRuGe", "space_group": "F-43m", "property": "Bader charges", "method": {"name": "r²SCAN, with Bader's analysis of the density", "program": "our DFT code", "known_error": "In our tests on over 100 crystals, our DFT code's and VASP's mean charges of an element differed by 0.01 e in the median, and by about 0.3 e at most, in perchlorates, where our DFT code's match a calculation with all the electrons."}, "notes": ["A Bader charge is not an oxidation state: in a salt it's usually smaller, and in an alloy it also counts how the atoms share the space.", "Our own script averages the atoms' charges, and gives any maximum of the density on a bond between two like atoms of a non-metal or metalloid to those atoms.", "Electrons between the atoms, as in an electride, count as an atom's unless the density has a maximum there.", "The remaining notes are on the crystal's structure and ground state.", "r²SCAN puts the magnetic metals Cr, Fe and Co too low in energy beside many of their compounds, so one that has been made can seem unstable, most of all where that element is among its competing phases.", "r²SCAN can give a metal moments that are too large, or that the real one lacks, and can choose the wrong order."], "caution": "The crystal's structure or ground state is in some doubt; see the notes after the results.", "structure": {"cell": {"a": 5.842}, "sites": [["Cr", "4a", 0, 0, 0], ["Fe", "4c", 0.25, 0.25, 0.25], ["Ru", "4d", 0.75, 0.75, 0.75], ["Ge", "4b", 0.5, 0.5, 0.5]], "relaxed_in": "r²SCAN", "starting_structure": "a calculated one from the Open Quantum Materials Database"}, "values": {"mean_charges_e": {"Cr": 0.85, "Fe": -0.08, "Ru": -0.8, "Ge": 0.03}, "mean_basin_volumes_Å3": {"Cr": 9.5, "Fe": 11.5, "Ru": 16.0, "Ge": 12.8}}, "ground_state": {"method": "r²SCAN", "program": "our DFT code", "energy_above_hull_meV_per_atom": 153, "magnetic_order": "antiferromagnetic"}, "notes_on_the_results": {"notes": ["The remaining notes are on the crystal's structure and ground state.", "In its magnetic order, a distortion shifts atoms by up to 0.02 Å, which is averaged out in the structure that is given."]}, "run_times": {"this_property": ["Our DFT code, r²SCAN single point with Bader charges (8 atoms, 864 k-points, spin-polarised): 76 s on 4 vCPUs (AMD EPYC)."]}}